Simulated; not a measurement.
{"formula": "LuH2", "space_group": "Fm-3m", "property": "relaxed structure and ground state", "method": {"name": "MS2", "program": "VASP 6.6.1", "in_general": "The crystal is relaxed with density functional theory in VASP, a plane-wave PAW code, using MS2, a meta-GGA functional, with spin. DFT starts from a learned potential's guess (PET-MAD or PET-OMat) where that lies near the starting structure, and from the starting structure too where the guess goes far. A few collinear magnetic orders are tried wherever a moment survives, and the relaxation keeps the starting symmetry unless such an order lowers it. All this is at 0 K, for perfectly ordered crystals, without zero-point energy, spin–orbit coupling, a Hubbard U or long-range dispersion forces. VASP gives the energies, forces and stresses, and our own optimiser moves the atoms and the cell, with the stress corrected for the finite cutoff. In our tests, runs on one structure settled in states up to 0.17 eV per atom apart, and volumes were up to 8% too small."}, "structure": {"cell": {"a": 4.985}, "sites": [["Lu", "4a", 0, 0, 0], ["H", "8c", 0.25, 0.25, 0.25]], "relaxed_in": "MS2", "starting_structure": "a measured one from the Crystallography Open Database", "before_relaxation": {"space_group": "Fm-3m", "cell": {"a": 5.033}, "sites": [["Lu", "4a", 0, 0, 0], ["H", "8c", 0.25, 0.25, 0.25]]}}, "values": {"volume_Å3_per_atom": 10.32, "density_g_per_cm3": 9.49, "formation_energy_eV_per_atom": -0.763, "band_gap_eV": 0.0, "magnetic_order": "none"}, "measured": ["Measured at an unlisted temperature: a = 5.033 Å (Wyckoff, Crystal Structures, volume 1, 1963; COD 9009021). The relaxed volume is 2.8% smaller."], "notes_on_the_results": {"notes": ["Relaxed LuH₂: space group Fm-3m, 3 atoms in the primitive cell, 10.32 Å³ per atom, 9.49 g/cm³", "Neighbours: Lu has 8 H at 2.16 Å and 12 Lu at 3.52 Å [LuH₈ cube]. H has 4 Lu at 2.16 Å.", "Formation energy: −0.763 eV per atom, from hcp Lu (space group P6_3/mmc) and H₂ molecules.", "Magnetism: no moments. No lower state came from starting with parallel spins.", "Band gap (MS2): none, so it is a metal. The density of states at the Fermi level, averaged over about 0.1 eV, is 0.19 per eV per atom."]}, "run_times": {"this_calculation": ["VASP, MS2 single point, 3 runs (3 atoms, light settings): from 27 s (6×6×6 k-mesh, spin-polarised) to 52 s (9×9×9 k-mesh, spin-polarised) on 4 vCPUs (AMD EPYC), summing to 1.8 min.", "The learned potential PET-OMat, finite-difference Hessian to precondition DFT's relaxation, 2 runs (3 atoms): 6 to 9 s each on 4 vCPUs.", "VASP, MS2 relaxation, 2 runs (3 atoms, 3 steps): 1.7 min (9×9×9 k-mesh) and 5.0 min (15×15×15 k-mesh) on 4 vCPUs (AMD EPYC).", "VASP, MS2 single point with band energies (3 atoms, 11×11×11 k-mesh, bands at 132 k-points): 1.9 min on 4 vCPUs (AMD EPYC).", "Together these used 43 vCPU-minutes."]}}